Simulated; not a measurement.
{"formula": "CdGaSbSe", "space_group": "R3m", "property": "point defect", "of": {"defect": "Se vacancy"}, "method": {"name": "DD-RSH-CAM supercell at one k-point, with the atoms held where r²SCAN+rVV10 left them after a search in PBEsol, and corrected for its size", "program": "VASP 6.6.1, with our DFT code for the band gap and the permittivities, and pydefect 0.10.1 for the correction", "known_error": "Seven anion vacancies' levels were 0.2 eV from measured ones on average."}, "notes": ["Charges from +2 to −4 were calculated, in a supercell of 48 atoms whose images lie 11.4 Å apart. There, at one mean-value k-point, away from Γ, VASP relaxed 19 defect structures with PBEsol, and then, with r²SCAN+rVV10, the best at each charge that the defect held. A relaxation stops, often at its first step in the second functional, once it is predicted to gain under 4 meV more in the first or 8 meV in the second, and that gain is counted. One that runs out of steps may have up to 50 meV left. The size correction (after Kumagai and Oba) uses a static permittivity of 12.5 to 12.9 by axis.", "The remaining notes are on the crystal's structure and ground state.", "Without spin–orbit coupling, a narrow gap in r²SCAN+rVV10 of a compound of Sb, Te, Hg or Tl can be too wide as well as too narrow.", "With spin–orbit coupling a gap in r²SCAN+rVV10 is usually too narrow, so it needn't be nearer the real one than the gap without."], "structure": {"cell": {"a": 4.305, "c": 21.238}, "sites": [["Cd", "3a", 0, 0, 0], ["Ga", "3a", 0, 0, 0.4956], ["Sb", "3a", 0, 0, 0.8692], ["Se", "3a", 0, 0, 0.3799]], "relaxed_in": "r²SCAN+rVV10", "starting_structure": "a guess, made by putting other elements into a structure that a learned potential had relaxed, and scaling its cell"}, "values": {"host_band_gap_eV": 1.14, "stable_charges": [2, 0], "transition_levels": [{"charges": "+2/0", "above_valence_band_eV": 0.36, "below_conduction_band_eV": 0.78}]}, "ground_state": {"method": "r²SCAN+rVV10", "program": "our DFT code", "energy_above_hull_meV_per_atom": 13, "magnetic_order": "none"}, "notes_on_the_results": {"notes": ["VASP then ran DD-RSH-CAM on five of the defect's structures and on the perfect cell, with the atoms held. Those are the states that were stable in r²SCAN or might become so, and the hybrid hasn't tested any other charge. The valence-band top is the perfect cell's highest level, moved by r²SCAN's step from its k-point to the true top, and the gap of 1.1 eV is DD-RSH-CAM's by our DFT code. These values leave out spin–orbit coupling, which narrows the ground state's gap by 0.20 eV. DD-RSH-CAM's share of exact exchange falls from 100% at short range to 10% at long range, which is the inverse of the crystal's electronic permittivity, and is half way between at 0.4 Å.", "As the Fermi level rises through the gap, the defect's charge goes from +2 to 0. (+2/0) lies 0.36 eV above the valence-band top and 0.78 eV below the conduction-band bottom. It takes more than one electron at once (negative U), and there the charge +1 lies 0.35 eV higher. No negative state was found to be stable in the gap (though the crossing (0/−1) lies only 0.20 eV inside the conduction band).", "Counting from the valence-band top, the study from r²SCAN+rVV10's energies, in HSE06's gap of 1.0 eV, has (0/−1) at 0.94 eV; (−1/−2) at 0.96 eV. That puts (0/−1) 0.02 eV and (−1/−2) 0.01 eV below HSE06's conduction-band bottom.", "At a charge of +2, its nearest Ga (at first 2.46 Å away) moves about 0.5 Å outwards, and its 3 nearest Cd (at first 2.68 Å away) move about 0.55 Å outwards. At a charge of 0, its nearest Ga (at first 2.46 Å away) moves about 0.6 Å inwards, and its 3 nearest Cd (at first 2.68 Å away) move by up to 0.4 Å outwards and 0.7 Å inwards."]}, "run_times": {"this_property": ["Our DFT code, r²SCAN DFPT permittivity and Born charges with their ground state (4 atoms, 392 k-points, further k-points of its own for the field's response): 45 s on 16 vCPUs (AMD EPYC).", "Our DFT code, RPA@r²SCAN dielectric matrix at one q-point with its ground state (4 atoms, 4 k-points, 1,020 empty bands, 150 eV screening cutoff): 5 s on 16 vCPUs (AMD EPYC).", "Our DFT code, DD-RSH-CAM single point (4 atoms, 196 k-points): 53 s on 16 vCPUs (AMD EPYC).", "Our DFT code, DD-RSH-CAM's screened stand-in single point with band energies (4 atoms, 196 k-points, bands at 3 k-points): 56 s on 16 vCPUs (AMD EPYC).", "Our DFT code, r²SCAN single point, 2 runs (4 atoms): 6 s (108 k-points) and 8 s (392 k-points) on 4 vCPUs (AMD EPYC).", "Our DFT code, r²SCAN single point with band energies, 4 runs (4 atoms, 196 k-points): from 7 s (bands at 21 k-points) to 24 s (bands at 150 k-points) on 4 vCPUs (AMD EPYC), summing to 47 s.", "Our DFT code, HSE06 single point with band energies (4 atoms, 196 k-points, bands at 3 k-points): 65 s on 16 vCPUs (AMD EPYC).", "Our DFT code, r²SCAN single point with band energies (4 atoms, 196 k-points, bands at 4 k-points): 8 s on 4 vCPUs (AMD EPYC).", "Our DFT code, r²SCAN DFPT Γ-point phonons, permittivity and Born charges with their ground state (4 atoms, 392 k-points, further k-points of its own for the field's response): 49 s on 16 vCPUs (AMD EPYC).", "pydefect, finite-size charge corrections, 26 runs: 2 to 3 s each on 4 vCPUs, summing to 63 s.", "Its runs, timed or not, include those on the perfect crystal, and the semilocal search for the defect's structures."]}}